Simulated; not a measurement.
{"step": "SiH4* + F* → SiH3* + HF*", "covered_by": "F*, 12 in the cell, or 10.7 a nm²", "face": "Mo(110)", "about": "Part of a network of reactions for the thermal atomic layer deposition of Mo on itself. The slab was cut from the crystal at rev-vdW-DF2's lattice (a = 3.149 Å), and is 6.7 Å thick, with its lowest 50% of atoms held. In rev-vdW-DF2's tests of this slab with Cl, CO and an adatom, a finer k-mesh than the energies' moved an energy of adsorption by up to 0.03 eV (1.5%), a wider cell (where the site was the same) by 0.02 eV (0.8%), and more held layers by 0.02 eV (0.9%), where the percentages are of those energies' mean size. ", "method": "Plane-wave PAW DFT in our DFT code. rev-vdW-DF2 made the structures and vibrations, from starts that learned potentials proposed, and r²SCAN+rVV10, optB88-vdW and RPBE are single points on those structures. optB88-vdW is close kin to rev-vdW-DF2, so their agreement shows little. RPBE has no dispersion, so it binds large fragments too weakly, to the slab and to each other. A star marks what is adsorbed. Energies are electronic, with no zero-point energy unless they say so. PET-MAD ran with D3 dispersion. The slab is Mo64, with its lowest 32 atoms held, in a cell of 1.12 nm² by 25 Å, with a dipole correction. Its k-mesh is 2×2 shifted for structures and 3×3 for energies, which are extrapolated from a Gaussian smearing of 0.2 eV. Each energy had a search for lower electronic states. rev-vdW-DF2's also tested for a magnet, and the other methods have spin only where it found one. In a bond or a structure the slab's atoms are marked (s) and the layer's (l), and z is from the slab's highest atom under the layer alone. Atoms count as bonded within 1.22 times the sum of their covalent radii plus 0.1 Å, and hollows of different stacking aren't told apart. Wavenumbers are with the slab held still, so by the reduced mass the stretch of a bond to one of its atoms is too low, by up to about half where that atom is much the lighter. The layer is held still too, so the stretch of a heavy atom's bond to one of its light atoms can be several times too low. The layer's copies are spectators, and whatever the equation names is added to them. Every structure has that same count, which stay whole on the slab but are arranged anew, and its energy is taken against the layer alone, as its own search arranged it, which needn't be the lowest way. What is added can squeeze the spectators into the rest of a small cell, which can cost more than on a wide face at this coverage. Only a metal atom that is added, bare or in a complex, may bond to spectators, and not if one of its ligands is their like. Any other bond to one counts as another species, and so as another step. Whether such a layer would form, or last at a process's temperature, isn't tested here. Each reactant and product is at its lowest found, in a cell of its own with the whole layer. But SiH4* was sought by landing the free molecule, so a lower form may lie behind a barrier. A path may pass through such a form, and the values still count from the given one.", "the_layer_alone_in_rev-vdW-DF2": {"copies_by_their_bonds": {"F to 3 Mo": 8, "F to 2 Mo": 4}}, "search": "The learned potential PET-MAD began 36 scans and 80 guesses with the bonds half made, and refined the lowest. DFT tried 1 of its lowest paths, and a lower one may exist. Moves between sites, of the spectators too, are taken to be faster than the step.", "known_errors": ["Against 15 barriers of small molecules on Ru, Rh, Ir and NiAl, derived from measurements (three are those of functionals that match molecular beams, one of them RPBE), the mean absolute error was 0.41 eV (46% of the mean size) in rev-vdW-DF2, 0.50 (55%) in r²SCAN+rVV10, 0.35 (39%) in optB88-vdW and 0.16 (18%) in RPBE. On average rev-vdW-DF2 put the 7 from the gas 0.56 eV (77%) too low, the 5 splittings on the surface 0.29 eV (31%) too low and the 3 recombinations 0.28 eV (22%) too high. In rev-vdW-DF2, 29 differences between them of over 0.2 eV (0.87 on average) were 58% off, and 86% had the right sign. So rev-vdW-DF2 missed our pass mark (0.2 eV and 25%, with differences under 50% off and 85% right in sign). RPBE met it. Trends between faces are barely tested. No measured case had a halogen, a precursor or a large ligand, or was on Mo or a silicide.", "That check is of clean faces. Among spectators only two values were checked, water's binding among O on Ru and CO's barrier to burning among O on Rh (with 0.44 of a layer, against the measured 0.5), and the mean absolute error was 0.18 eV (20% of the mean size) in rev-vdW-DF2, 0.33 (37%) in r²SCAN+rVV10, 0.18 (21%) in optB88-vdW and 0.27 (30%) in RPBE. These are too few for a pass.", "A lower arrangement may exist. A fragment that is no step's reactant has seldom had such a start.", "Of 161 random states and tops on covered faces, a search twice as long from another seed found one lower by over 0.1 eV for 29 (18%), by 1.12 eV at most, and only a higher one for 25. It found one for 1 of the 2 that had none.", "In 14 random cases with no spin in the narrower cells, VASP's r²SCAN+rVV10 gave the saddles' heights over their two ends within 0.008 eV of this program's on average (1.0% of their mean size), and 0.04 eV at worst."], "outcome": "On the lowest proposed path DFT couldn't converge this step's saddle, so the barrier is only an estimate, which may be too high or too low. The top is no stationary point: DFT relaxed it with its reacting coordinates held where PET-MAD's path was highest, and with springs on any other bond within the adsorbate that was about to part. ", "reaction_energy_eV": {"covered": {"rev-vdW-DF2": 0.14, "r²SCAN+rVV10": 0.28, "signs": "differ, but only by RPBE's"}, "clean": {"rev-vdW-DF2": 1.31, "r²SCAN+rVV10": 1.49, "optB88-vdW": 1.37, "RPBE": 1.1}}, "in_rev-vdW-DF2": {"apart": {"SiH4*": "Si to 2 Mo; H to 1 Mo (×2)", "F*": "F to 3 Mo", "HF*": "F to 1 Mo", "SiH3*": "Si to 3 Mo; H to 1 Mo (×2)"}, "at_the_top": {"bonds_to_the_slab_Å": {"Si1–Mo(s)": [2.88, 2.94], "H5–Mo(s)": [1.9, 1.92, 1.96], "F6–Mo(s)": [2.1, 2.21, 2.47]}, "own_bonds_Å": {"Si1–H2": 1.48, "Si1–H3": 1.49, "Si1–H4": 1.49}, "bader_charge_e": -0.95, "bader_charges_e": {"Si1": 1.94, "H2": -0.6, "H3": -0.63, "H4": -0.61, "H5": -0.36, "F6": -0.68}, "work_function_eV": {"the_layer_alone": 5.59, "with_it": 5.81}, "wavenumbers_cm-1": "39 73 147 197 243 266 393 501 550 848 882 908 932 1079 1481 2155 2178 2199", "to_the_nearest_spectators_Å": ["H5–F(l) 2.31", "Si1–F(l) 2.62", "F6–F(l) 2.86"]}}, "doubts": ["Some of these results are doubtful; see the notes after them."], "notes_on_the_results": {"doubts": ["In rev-vdW-DF2 4 of 6 starts of SiH4* didn't stay as they were. The lowest of those became SiH3* + H*, 0.46 eV below the given state, which may be short-lived.", "On PET-MAD 37 of 56 starts of SiH4* broke up, so it may split where it reaches the slab, as most of those starts put it in a ready hole in the layer. Its state is only the lowest that stayed whole.", "In rev-vdW-DF2 1 of 2 starts of SiH4* on the clean face didn't stay as they were. The lowest of those became SiH3* + H*, 0.32 eV below the given state, which may be short-lived.", "On PET-MAD 29 of 32 starts of SiH4* on the clean face broke up, so it may split as it lands. Its state is only the lowest that stayed whole.", "In rev-vdW-DF2 1 of 5 starts of HF* didn't stay as they were. The lowest of those bonded to a spectator, or changed or pushed off one, 0.10 eV above the given state.", "In rev-vdW-DF2 2 of 5 starts of SiH3* didn't stay as they were. The lowest of those became SiH* + 2 H*, 0.22 eV above the given state, which may be short-lived."]}, "run_times": ["a search for a fragment's layers with the learned potential PET-MAD (90 atoms): 5,253 s on 16 vCPUs (AMD EPYC).", "anneals by molecular dynamics, and relaxations with a learned potential, and not DFT (76 atoms): 202 s on one shared H100.", "relaxations with a learned potential, and not DFT (76 atoms): 2 s on one shared H100.", "rev-vdW-DF2 relaxation of a slab in our DFT code, 5 runs (76 atoms): 44 to 111 s each on 16 vCPUs (AMD EPYC).", "rev-vdW-DF2 single point on a slab in our DFT code, with a search for lower electronic states, 4 runs (76 to 82 atoms): 30 to 388 s each on 16 vCPUs (AMD EPYC).", "a search for a fragment's poses with the learned potential PET-MAD (69 atoms): 153 s on 16 vCPUs (AMD EPYC).", "a search for a step's saddles with the learned potential PET-MAD, 2 runs (70 to 82 atoms): 814 to 3,448 s each on 16 vCPUs (AMD EPYC, Intel Xeon).", "a search for a fragment's poses among spectators with the learned potential PET-MAD (81 atoms): 493 s on 16 vCPUs (AMD EPYC).", "rev-vdW-DF2 search for a saddle and its ends in our DFT code, with the learned potential PET-MAD choosing the steps (82 atoms): 12,445 s on 16 vCPUs (Intel Xeon).", "r²SCAN+rVV10 single point on a slab in our DFT code, with a search for lower electronic states, 2 runs (76 to 82 atoms): 131 to 186 s each on 16 vCPUs (AMD EPYC).", "optB88-vdW single point on a slab in our DFT code, with a search for lower electronic states, 2 runs (76 to 82 atoms): 52 to 198 s each on 16 vCPUs (AMD EPYC, Intel Xeon).", "RPBE single point on a slab in our DFT code, with a search for lower electronic states, 2 runs (76 to 82 atoms): 64 to 90 s each on 16 vCPUs (AMD EPYC).", "rev-vdW-DF2 force constants of an adsorbate by finite differences in our DFT code (82 atoms): 850 s on 16 vCPUs (Intel Xeon)."]}